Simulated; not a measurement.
{"formula": "InAl7N8", "space_group": "Cm", "property": "a dopant's or impurity's charge states, levels and formation energy", "of": {"defect": "As on N's site", "site": ["N", "2a", 0.6919, 0, 0.0059]}, "series": ["Guests on N's site in InAl7N8 (Cm)", "As on N's site in different crystals"], "results": {"r²SCAN": {"method": {"name": "r²SCAN supercell at one k-point, searched from several starting structures in PBEsol, with more supplied afterwards, corrected for its size, and set against HSE06's band edges, with the energies of the states that are stable or nearly so from a larger supercell of 128 atoms", "program": "VASP 6.6.1 for the supercells and the alignment of the band edges, and our DFT code for the host's permittivities, gap in HSE06 and competing phases, with our own scripts for the search, the relaxations and the size correction", "known_error": "As it's run here, against 16 measured levels of s and p elements on a site (12 in Si or Ge), this method was 0.09 eV off on average, or 7% of the gap (34% at worst), where guessing mid-gap is 31% off. That passed our mark. It gave no value for 2 more. The tests of the method as it's run here weren't blind: the calculation, and our rules for which values count, were refined after results on those cases had been seen, though nothing was fitted to them. Formation energies were checked only for 8 interstitial 3d metals in Si, and were 0.43 eV (16%) from measured ones on average, and mostly too low.", "formation_energies": "They are VASP's, all lowered by 0.16 eV, which is our DFT code's difference from it on single points at a charge of 0, each with its own elements. That is because VASP's PAW files here are lighter. At a charge of +6 the shifted energy still lies about 0.10 eV above our DFT code's."}, "values": {"host_band_gap_in_HSE06_eV": 4.53, "stable_charges": [6, 2, 1, 0], "further_charges_may_be_stable": true, "transition_levels": [{"charges": "+6/+2", "above_valence_band_eV": 0.03, "below_conduction_band_eV": 4.5}, {"charges": "+2/+1", "above_valence_band_eV": 0.57, "below_conduction_band_eV": 3.96}, {"charges": "+1/0", "above_valence_band_eV": 1.26, "below_conduction_band_eV": 3.27}], "formation_energy_with_fermi_level_at_valence_band_top_eV": {"+6": 2.66, "+5": 3.04, "+4": 3.36, "+3": 2.78, "+2": 2.79, "+1": 3.36, "0": 4.62}, "formation_energy_with_fermi_level_in_mid_gap_eV": 4.62, "growth_for_these_energies": {"chemical_potentials_from_elements_at_0_K_eV": {"As": -0.78, "N": -0.2}, "in_equilibrium_with": ["the phases into which the crystal would decompose, in its place", "elemental In", "solid InN from the Materials Project", "solid InAs from the Materials Project"]}, "unpaired_electrons": {"+6": 0, "+2": null, "+1": 1, "0": 0}, "capture_of_a_carrier": {"charge_before": 1, "captures": "electron", "zero_phonon_line_eV": 3.27, "relaxation_energy_eV": 0.74, "mean_phonon_energy_meV": 62, "huang_rhys_factor": 11.8, "classical_barrier_to_nonradiative_capture_eV": 2.18, "emission_peak_if_radiative_eV": 2.54, "emission_width_at_300_K_eV": 0.55}}, "bader_charges": {"method": "Bader's partition of r²SCAN's density in our DFT code, on VASP's structures and spins, in units of e. They are usually much smaller than formal charges.", "by_the_cell's_charge": {"+6": {"guest": 1.31, "atom_that_it_replaces": -2.48, "nearest_neighbours": [{"element": "N", "count": 3, "mean_charge": -2.02, "in_the_perfect_crystal": -2.34}]}, "+2": {"guest": -1.27, "atom_that_it_replaces": -2.48, "nearest_neighbours": [{"element": "Al", "count": 4, "mean_charge": 2.46, "in_the_perfect_crystal": 2.5}]}, "+1": {"guest": -1.72, "atom_that_it_replaces": -2.48, "nearest_neighbours": [{"element": "Al", "count": 4, "mean_charge": 2.46, "in_the_perfect_crystal": 2.5}]}, "0": {"guest": -2.28, "atom_that_it_replaces": -2.48, "nearest_neighbours": [{"element": "Al", "count": 4, "mean_charge": 2.45, "in_the_perfect_crystal": 2.5}]}}}, "second_code": {"method": "Our DFT code repeated the stable states in r²SCAN as single points on VASP's structures and spins, with its own PAW files and its own energies of the elements. It then searched each for a lower electronic state, with the spin free and the atoms held. The structures, the band edges, any change in a larger supercell and any hydrogen-like estimate are taken from the first calculation, so those aren't checked.", "levels_above_valence_band": {"(+6/+2)": {"VASP_eV": 0.03, "dft_eV": 0.06, "difference_as_percent_of_the_gap": 0.6}, "(+2/+1)": {"VASP_eV": 0.57, "dft_eV": 0.57, "difference_as_percent_of_the_gap": 0.1}, "(+1/0)": {"VASP_eV": 1.26, "dft_eV": 1.25, "difference_as_percent_of_the_gap": -0.2}}, "formation_energy_from_the_elements_in_mid_gap": {"VASP_eV": 4.19, "dft_eV": 4.04, "difference_as_percent": -3.7}, "search_by_charge": {"+6": "It found no state more than 0.05 eV lower.", "+2": "It found no state more than 0.05 eV lower.", "+1": "It found no state more than 0.05 eV lower.", "0": "It found no state more than 0.05 eV lower."}}, "g0w0": {"method": "Our DFT code ran G₀W₀ from r²SCAN, without spin–orbit coupling, on the host's own cell, with a k-mesh of 3×3×3, and on the defect's closed shells, with the supercell's 64 sites and one k-point. A closed shell's quasiparticle gives the level with the atoms held, and our own code corrects that for the cell's size, taking its charge as a point. VASP's energy of the relaxation that follows is added where an electron leaves, and subtracted where one arrives. A level that takes several electrons at once is the mean of its steps. These levels weren't converged in the cell's size or checked against measurements, and a d or f level can depend strongly on the functional from which G₀W₀ starts.", "host's_gap_eV": 5.17, "levels": {"(+1/0)": {"r²SCAN's_level_as_percent_of_HSE06's_gap": 28, "G₀W₀'s_level_above_its_valence_band_eV": 1.27, "as_percent_of_its_gap": 25, "steps": [{"from_charge": 0, "to_charge": 1, "G₀W₀'s_level_with_the_atoms_held_eV": 0.52, "r²SCAN's_relaxation_energy_eV": 0.62, "change_in_a_larger_supercell_eV": 0.13}]}}}}, "HSE06": {"method": {"name": "HSE06 supercell at one k-point, with the atoms relaxed from where r²SCAN left them after a search in PBEsol, and from the structures that were supplied afterwards, and corrected for its size, with r²SCAN's changes of energy in a larger supercell of 128 atoms", "program": "Our DFT code, after the semilocal runs in VASP 6.6.1, with our own scripts for the search, the relaxations and the size correction", "known_error": "As it's run here, against 18 measured levels of s and p elements on a site (13 in Si or Ge), this method was 0.08 eV off on average, or 9% of the gap (36% at worst), and mostly too high, where guessing mid-gap is 32% off. That passed our mark. The tests of the method as it's run here weren't blind: the calculation, and our rules for which values count, were refined after results on those cases had been seen, though nothing was fitted to them."}, "values": {"host_band_gap_eV": 4.54, "stable_charges": [6, 3, 2, 1, 0], "further_charges_may_be_stable": true, "transition_levels": [{"charges": "+6/+3", "above_valence_band_eV": 0.1, "below_conduction_band_eV": 4.44}, {"charges": "+3/+2", "above_valence_band_eV": 0.13, "below_conduction_band_eV": 4.41}, {"charges": "+2/+1", "above_valence_band_eV": 0.37, "below_conduction_band_eV": 4.17}, {"charges": "+1/0", "above_valence_band_eV": 1.09, "below_conduction_band_eV": 3.45}], "capture_of_a_carrier": {"charge_before": 1, "captures": "electron", "zero_phonon_line_eV": 3.45, "relaxation_energy_eV": 0.76, "mean_phonon_energy_meV": 63, "huang_rhys_factor": 12.1, "classical_barrier_to_nonradiative_capture_eV": 2.38, "emission_peak_if_radiative_eV": 2.69, "emission_width_at_300_K_eV": 0.56}}}, "DD-RSH-CAM": {"method": {"name": "DD-RSH-CAM supercell at one k-point, with the atoms relaxed from where r²SCAN left them after a search in PBEsol, and from the structures that were supplied afterwards, and corrected for its size, with r²SCAN's changes of energy in a larger supercell of 128 atoms", "program": "Our DFT code, after the semilocal runs in VASP 6.6.1, with our own scripts for the search, the relaxations and the size correction", "known_error": "As it's run here, against 16 measured levels of s and p elements on a site (13 in Si or Ge), this method was 0.10 eV off on average, or 10% of the gap (42% at worst), and mostly too high, where guessing mid-gap is 31% off. That passed our mark. It gave no value for 2 more. The tests of the method as it's run here weren't blind: the calculation, and our rules for which values count, were refined after results on those cases had been seen, though nothing was fitted to them."}, "values": {"host_band_gap_eV": 5.22, "stable_charges": [6, 3, 2, 1, 0], "further_charges_may_be_stable": true, "transition_levels": [{"charges": "+6/+3", "above_valence_band_eV": 0.66, "below_conduction_band_eV": 4.56}, {"charges": "+3/+2", "above_valence_band_eV": 0.69, "below_conduction_band_eV": 4.52}, {"charges": "+2/+1", "above_valence_band_eV": 0.83, "below_conduction_band_eV": 4.38}, {"charges": "+1/0", "above_valence_band_eV": 1.58, "below_conduction_band_eV": 3.63}], "capture_of_a_carrier": {"charge_before": 1, "captures": "electron", "zero_phonon_line_eV": 3.63, "relaxation_energy_eV": 0.79, "mean_phonon_energy_meV": 63, "huang_rhys_factor": 12.5, "classical_barrier_to_nonradiative_capture_eV": 2.57, "emission_peak_if_radiative_eV": 2.84, "emission_width_at_300_K_eV": 0.57}}}}, "formation_energy_from_the_elements_in_mid_gap": {"about": "The guest comes from its element at 0 K, and any atom that it replaces returns to its own, so no compound limits their chemical potentials. The Fermi level is in the middle of HSE06's gap, and each method has its own lowest charge there. The elements have r²SCAN's structures and magnetic orders in each method, but for weak moments and moves worth under 0.05 eV, and any change that r²SCAN found in a larger supercell is added in each. Unless it's noted otherwise, the r²SCAN and rev-vdW-DF2 values are VASP's, shifted by our DFT code's difference from it on single points in r²SCAN. The HSE06 value comes from the same code and supercells as its levels, with no dispersion forces. The rev-vdW-DF2 value comes from single points in VASP on r²SCAN's structures and spins, at each charge within 0.5 eV of the lowest in r²SCAN. HSE06's and rev-vdW-DF2's formation energies haven't been checked against measurements.", "r²SCAN": {"program": "VASP, shifted towards our DFT code", "charge": 0, "energy_eV": 4.04}, "HSE06": {"program": "our DFT code", "charge": 0, "energy_eV": 3.74, "by_charge_with_fermi_level_at_valence_band_top_eV": {"+3": 2.15, "+2": 2.28, "+1": 2.65, "0": 3.74}}, "rev-vdW-DF2": {"program": "VASP, shifted towards our DFT code", "charge": 0, "energy_eV": 4.2}}, "explaining_quantities": {"about": "These are for the first supercell, and the charges that came out stable, except those whose energy is only an estimate. Each functional relaxes from the last one's structure, and stops once it's predicted to gain under 8 meV more (16 in r²SCAN, after its first step), so distances may be a few hundredths of an Å off its own minimum, or still the last one's. One k-point can split bonds that should be equal, by as much as 6% for a soft centre in a narrow gap, and so a splitting of that size doesn't show a real distortion. A guest's move off its site may be false too. Orbitals are Kohn–Sham ones at the supercell's one k-point, which misses the band edges, and count from that functional's own valence-band top with no correction for the cell's charge, so they aren't transition levels. The nearest atoms needn't all be bonded.", "host_band_edges_on_r²SCAN's_structure_with_the_mean_potentials_aligned": {"r²SCAN": {"valence_band_top_eV": 0.0, "conduction_band_bottom_eV": 3.81}, "HSE06": {"valence_band_top_eV": -0.63, "conduction_band_bottom_eV": 3.9}}, "host_static_permittivity_in_r²SCAN_principal_values": [8.3, 8.3, 9.5], "r²SCAN": {"moments_and_shares": "within VASP's atomic spheres", "nearest_atoms_of_the_replaced_atom_Å": {"Al": [1.93, 1.93, 1.93, 1.95]}, "by_charge": {"+6": {"nearest_atoms_Å": {"N": [1.92, 1.94], "Al": [2.58]}, "guest_off_its_site_Å": 1.42, "largest_move_of_a_host_atom_Å": 1.72, "the_cell's_moment_μB": 0, "highest_filled_orbital": {"eV": -0.18, "percent_on_the_guest": 0}, "lowest_empty_orbital": {"eV": 3.33, "percent_on_the_guest": 30}}, "+2": {"is_settled": false, "nearest_atoms_Å": {"Al": [2.34, 2.4, 2.4, 2.59]}, "guest_off_its_site_Å": 0.13, "largest_move_of_a_host_atom_Å": 0.77, "the_cell's_moment_μB": 2, "moment_on_the_guest_μB": 0.57, "highest_filled_orbital": {"eV": 0.13, "percent_on_the_guest": 33}, "lowest_empty_orbital": {"eV": 0.7, "percent_on_the_guest": 41}}, "+1": {"nearest_atoms_Å": {"Al": [2.3, 2.3, 2.31, 2.6]}, "guest_off_its_site_Å": 0.07, "largest_move_of_a_host_atom_Å": 0.72, "the_cell's_moment_μB": 1, "moment_on_the_guest_μB": 0.3, "highest_filled_orbital": {"eV": 0.36, "percent_on_the_guest": 34}, "lowest_empty_orbital": {"eV": 1.06, "percent_on_the_guest": 48}}, "0": {"nearest_atoms_Å": {"Al": [2.27, 2.27, 2.27, 2.36]}, "guest_off_its_site_Å": 0.09, "largest_move_of_a_host_atom_Å": 0.49, "the_cell's_moment_μB": 0, "highest_filled_orbital": {"eV": 0.46, "percent_on_the_guest": 39}, "lowest_empty_orbital": {"eV": 4.62, "percent_on_the_guest": 1}}}}, "HSE06": {"moments_and_shares": "Hirshfeld's and Voronoi's, in our DFT code", "nearest_atoms_of_the_replaced_atom_Å": {"Al": [1.93, 1.93, 1.93, 1.95]}, "by_charge": {"+6": {"nearest_atoms_Å": {"N": [1.92], "Al": [2.58]}, "guest_off_its_site_Å": 1.44, "largest_move_of_a_host_atom_Å": 1.73, "the_cell's_moment_μB": 0, "highest_filled_orbital": {"eV": -0.19, "percent_on_the_guest": 0}, "lowest_empty_orbital": {"eV": 4.2, "percent_on_the_guest": 21}}, "+3": {"nearest_atoms_Å": {"Al": [2.35, 2.53, 2.56]}, "guest_off_its_site_Å": 0.44, "largest_move_of_a_host_atom_Å": 0.91, "the_cell's_moment_μB": 1, "moment_on_the_guest_μB": 0.45, "highest_filled_orbital": {"eV": 0.32, "percent_on_the_guest": 37}, "lowest_empty_orbital": {"eV": 1.77, "percent_on_the_guest": 43}}, "+2": {"nearest_atoms_Å": {"Al": [2.36, 2.43, 2.43, 2.6]}, "guest_off_its_site_Å": 0.14, "largest_move_of_a_host_atom_Å": 0.79, "the_cell's_moment_μB": 2, "moment_on_the_guest_μB": 0.92, "highest_filled_orbital": {"eV": 0.26, "percent_on_the_guest": 34}, "lowest_empty_orbital": {"eV": 1.5, "percent_on_the_guest": 43}}, "+1": {"nearest_atoms_Å": {"Al": [2.32, 2.32, 2.32, 2.61]}, "guest_off_its_site_Å": 0.08, "largest_move_of_a_host_atom_Å": 0.74, "the_cell's_moment_μB": 1, "moment_on_the_guest_μB": 0.47, "highest_filled_orbital": {"eV": 0.47, "percent_on_the_guest": 35}, "lowest_empty_orbital": {"eV": 1.81, "percent_on_the_guest": 46}}, "0": {"nearest_atoms_Å": {"Al": [2.29, 2.29, 2.29, 2.36]}, "guest_off_its_site_Å": 0.1, "largest_move_of_a_host_atom_Å": 0.5, "the_cell's_moment_μB": 0, "highest_filled_orbital": {"eV": 0.6, "percent_on_the_guest": 38}, "lowest_empty_orbital": {"eV": 5.39, "percent_on_the_guest": 1}}}}, "DD-RSH-CAM": {"moments_and_shares": "Hirshfeld's and Voronoi's, in our DFT code", "nearest_atoms_of_the_replaced_atom_Å": {"Al": [1.93, 1.94, 1.94, 1.96]}, "by_charge": {"+6": {"nearest_atoms_Å": {"N": [1.91], "Al": [2.58]}, "guest_off_its_site_Å": 1.46, "largest_move_of_a_host_atom_Å": 1.73, "the_cell's_moment_μB": 0, "highest_filled_orbital": {"eV": -0.19, "percent_on_the_guest": 0}, "lowest_empty_orbital": {"eV": 5.11, "percent_on_the_guest": 19}}, "+3": {"nearest_atoms_Å": {"Al": [2.34, 2.55, 2.58]}, "guest_off_its_site_Å": 0.45, "largest_move_of_a_host_atom_Å": 0.92, "the_cell's_moment_μB": 1, "moment_on_the_guest_μB": 0.46, "highest_filled_orbital": {"eV": 0.45, "percent_on_the_guest": 39}, "lowest_empty_orbital": {"eV": 2.66, "percent_on_the_guest": 44}}, "+2": {"nearest_atoms_Å": {"Al": [2.36, 2.44, 2.44, 2.63]}, "guest_off_its_site_Å": 0.14, "largest_move_of_a_host_atom_Å": 0.8, "the_cell's_moment_μB": 2, "moment_on_the_guest_μB": 0.95, "highest_filled_orbital": {"eV": 0.37, "percent_on_the_guest": 36}, "lowest_empty_orbital": {"eV": 2.35, "percent_on_the_guest": 44}}, "+1": {"nearest_atoms_Å": {"Al": [2.32, 2.32, 2.33, 2.63]}, "guest_off_its_site_Å": 0.08, "largest_move_of_a_host_atom_Å": 0.75, "the_cell's_moment_μB": 1, "moment_on_the_guest_μB": 0.49, "highest_filled_orbital": {"eV": 0.56, "percent_on_the_guest": 37}, "lowest_empty_orbital": {"eV": 2.67, "percent_on_the_guest": 47}}, "0": {"nearest_atoms_Å": {"Al": [2.29, 2.3, 2.3, 2.37]}, "guest_off_its_site_Å": 0.1, "largest_move_of_a_host_atom_Å": 0.51, "the_cell's_moment_μB": 0, "highest_filled_orbital": {"eV": 0.7, "percent_on_the_guest": 39}, "lowest_empty_orbital": {"eV": 6.17, "percent_on_the_guest": 1}}}}}, "structure": {"host": {"relaxed_in": "r²SCAN", "relaxed_by": "our DFT code", "cell": {"a": 10.17, "b": 6.315, "c": 7.464, "beta": 132.77}, "sites": [["In", "2a", 0, 0, 0], ["Al", "2a", 0.0872, 0, 0.6678], ["Al", "2a", 0.5008, 0, 0.0076], ["Al", "2a", 0.5767, 0, 0.6676], ["Al", "4b", 0.2497, 0.2528, 0.5039], ["Al", "4b", 0.3373, 0.2498, 0.1753], ["N", "2a", 0.2086, 0, 0.0022], ["N", "2a", 0.277, 0, 0.6695], ["N", "2a", 0.6919, 0, 0.0059], ["N", "2a", 0.7506, 0, 0.6437], ["N", "4b", 0.0273, 0.2674, 0.1858], ["N", "4b", 0.439, 0.2528, 0.5054]], "starting_structure": "an ordered model of a disordered alloy, made by putting other elements into a structure from the Materials Project or the Crystallography Open Database and relaxing it with the learned potential PET-OMat"}, "defect_in_r²SCAN": {"supercell_vectors_Å": [[-5.07, 6.315, 5.478], [5.07, 6.315, -5.478], [-5.1, 6.315, -5.481]], "the_16_nearest_atoms_from_the_guest_by_charge_Å": {"+6": [["N", -1.83, -0.19, 0.17], ["N", 0.32, -0.42, 1.85], ["N", 0.47, -1.78, -0.62], ["Al", 1.84, -1.61, 0.84], ["Al", -1.78, -0.39, 2.05], ["In", -1.87, -2.05, -0.84], ["Al", -2.59, 1.2, -0.79], ["Al", 0.95, 3.02, 0.33], ["Al", 0.92, 1.21, 2.86], ["N", 3.25, -0.58, 0.25], ["Al", 0.86, 1.18, -2.99], ["Al", 0.9, -1.92, -2.59], ["N", 0.19, 2.73, 1.96], ["N", 0.16, -0.42, -3.51], ["In", 3.29, 1.21, -0.82], ["N", -2.47, 2.69, 0.22]], "+2, not settled": [["Al", 0.76, 0.0, -2.21], ["Al", 0.91, -1.87, 1.2], ["Al", 0.91, 1.87, 1.2], ["Al", -2.59, 0.0, 0.0], ["N", -2.5, 0.0, -1.89], ["N", -2.54, -1.51, 1.05], ["N", -2.54, 1.51, 1.05], ["N", 0.33, -3.17, 0.01], ["N", 0.33, 3.17, 0.01], ["N", 0.09, 1.63, -2.8], ["N", 0.09, -1.63, -2.8], ["In", 3.27, 0.0, -0.02], ["N", 0.11, -1.61, 2.85], ["N", 0.11, 1.61, 2.85], ["N", 2.61, 0.0, -2.0], ["N", 2.73, 1.71, 1.04]], "+1": [["Al", 0.8, -1.85, 1.1], ["Al", 0.8, 1.85, 1.1], ["Al", 0.68, 0.0, -2.21], ["Al", -2.6, 0.0, -0.01], ["In", 3.18, 0.0, -0.03], ["N", -2.55, 0.0, -1.91], ["N", -2.62, -1.52, 1.03], ["N", -2.62, 1.52, 1.03], ["N", 0.05, -1.62, 2.81], ["N", 0.05, 1.62, 2.81], ["N", 0.28, -3.24, -0.02], ["N", 0.28, 3.24, -0.02], ["N", 2.55, 0.0, -2.03], ["N", 0.03, 1.64, -2.84], ["N", 0.03, -1.63, -2.84], ["N", 2.65, -1.72, 1.02]], "0": [["Al", 0.73, 0.0, -2.15], ["Al", 0.82, -1.82, 1.09], ["Al", 0.82, 1.82, 1.09], ["Al", -2.36, 0.0, 0.02], ["In", 3.13, 0.0, -0.03], ["N", -2.56, 0.0, -1.89], ["N", -2.65, -1.52, 1.05], ["N", -2.65, 1.52, 1.05], ["N", 0.06, -1.62, 2.81], ["N", 0.06, 1.62, 2.81], ["N", 0.29, -3.24, 0.0], ["N", 0.29, 3.24, 0.0], ["N", 0.05, -1.63, -2.83], ["N", 0.05, 1.63, -2.83], ["N", 2.6, 0.0, -2.06], ["N", 2.68, -1.74, 1.04]]}}}, "notes": {"on all the methods": ["Charges from +6 to −2 were calculated, in a supercell of 64 atoms whose images lie 9.8 Å apart. There, at one mean-value k-point, away from Γ, VASP relaxed 281 defect structures with PBEsol, and then, with r²SCAN, the best at each charge that the defect held. A relaxation stops, often at its first step in the second functional, once it is predicted to gain under 4 meV more in the first or 8 meV in the second (16 after its first step), and that gain is counted. One that runs out of steps may have up to 50 meV left. The size correction (after Kumagai and Oba) uses a static permittivity of 8.3 to 9.5 by axis. Of the structures in PBEsol, 60 began from random distortions on the reported site, at charges of +6, +5, +4, +3, +2, +1 and 0. Where PBEsol left other forms near the best there, the lowest few were relaxed in r²SCAN too. Last, twelve in PBEsol began from the best structure of a nearby charge. That stage found no clearly lower state that is counted. Since the first supercell's size can decide between close structures, four more of them, at charges of +6 and +5, were relaxed in r²SCAN in a larger one too. For the charge +5 such a structure lies 0.19 eV (4% of HSE06's gap) below the earlier choice there, and 0.21 eV above it in the first supercell. It takes that one's place in both cells. Unless it was supplied later, a structure that was replaced didn't go on to the hybrids, in which it could be the lower. After all that, one more structure on the reported site was supplied, since other runs of ours suggested a lower state or a further stable charge. At +2 there was one from an earlier pass of this study, which only a hybrid had reached. That one was relaxed in r²SCAN in the first supercell and, if it was sound there, in the larger one, which decides. At +2 it gave no clearly lower state that is counted in r²SCAN. Each of three sites of N had its own search through the charges. The numbers here are for the site N3, on which the defect costs least in r²SCAN, to within 0.1 eV, in mid-gap. Of the six sites that N has, only three were calculated.", "The levels on the other sites are only for information, and are from r²SCAN's energies in the first supercell, counted from HSE06's valence-band top. On N2 it costs 0.58 eV more in mid-gap, and has (+6/+2) at 0.40 eV; (+2/+1) at 0.46 eV; (+1/0) at 1.15 eV. On N5 it costs 1.61 eV more in mid-gap, and has (+6/+4) at 0.26 eV; (+4/+3) at 0.45 eV; (+3/+2) at 0.51 eV; (+2/+1) at 0.80 eV; (+1/0) at 1.58 eV.", "No charge more positive than +6 was calculated, though it may reach one, so a level may be missing, and the formation energy too high.", "An electron that might trap itself beside it wasn't sought.", "Only the nearest neighbours are listed, so longer bonds may be left out.", "An element's sites are numbered in the order in which the structure lists them.", "Every value leaves out spin–orbit coupling, which in r²SCAN hardly changes the host's gap.", "The host was relaxed with its symmetry kept. On a coarser k-mesh that both codes took, VASP's gap with the supercell's PAW files differs from our DFT code's in HSE06 by −0.011 eV (−0.2%), and in DD-RSH-CAM by −0.041 eV (−0.8%). The conduction-band bottom is set by our DFT code's gap, so depths below it from VASP's cells would change by as much against VASP's own.", "DD-RSH-CAM's share of exact exchange comes from the electronic permittivity in r²SCAN, and wasn't made self-consistent. Fitted to the screening in the random-phase approximation on r²SCAN's bands, its inverse range is 1.43 Å⁻¹.", "The search can still miss a lower structure. In 91 settled defects of a random sample, twelve further random starting structures at each charge that they held lowered the least energy at some Fermi level by over 0.1 eV in 11, in r²SCAN's first supercell. The median of those falls was 0.4 eV (17% of the gap), and the largest 1.9 eV. Counting unstable charges too, 27 of 424 states fell by over 0.1 eV. This record's values include no such further random structures.", "To scale any error here, 0.1 eV is 2.2% of this crystal's gap in HSE06. The tests and other runs of ours that the methods' notes cite mostly used earlier builds of the programs."], "on r²SCAN": ["Aligned by the mean electrostatic potential, HSE06's valence-band top lies 0.63 eV below r²SCAN's, and its conduction-band bottom 0.09 eV above r²SCAN's, whose gap is 3.81 eV with the supercell's settings. Unless it is said below, a deep level stays put while those edges move, so its depth changes by that edge's shift.", "With r²SCAN, VASP also relaxed the states that are stable or nearly so in a larger supercell, of 128 atoms whose images lie 12.0 Å apart, and corrected them likewise. That changed their energies by +1.02 eV at +6, +0.50 eV at +5, +0.67 eV at +4, +0.07 eV at +3, −0.09 eV at +2, −0.09 eV at +1 and +0.04 eV at 0. The results include those changes, while the structures and the relaxation that follows a capture are the first cell's. Any other charge takes the change of the nearest one that was repeated, or of that one's earlier structure where the larger cell chose another. Counting from the valence-band top, and with the structures that the larger cell chose, the first cell alone gave (+6/+2) at 0.31 eV; (+2/+1) at 0.57 eV; (+1/0) at 1.13 eV. A still larger cell might move (+6/+2) and (+1/0) by up to as much again, either way.", "The level (+6/+2) takes more than one electron at once (negative U), and there the charge +5 lies 0.34 eV higher, +4 lies 0.63 eV higher and +3 lies 0.02 eV higher.", "At a charge of 0, it has 4 Al at 2.27 to 2.36 Å, where N had 4 Al at 1.94 Å. At a charge of +1, with one unpaired electron and 48% of the atoms' spin on one As, it has 4 Al at 2.30 to 2.60 Å, where N had 4 Al at 1.94 Å, and one Al atom has moved 0.7 Å away from the defect's site. At a charge of +2, with two unpaired electrons and 44% of the atoms' spin on one As, it has 4 Al at 2.34 to 2.59 Å, where N had 4 Al at 1.94 Å, and one Al atom has moved 0.8 Å away from the defect's site.", "At a charge of +4 it or the atoms near it can rearrange, but the best such structure that was found misses being stable by 0.63 eV where it comes nearest: it has 2 N at 1.90 to 2.09 Å, where N had 4 Al at 1.94 Å (of which 4 Al are now 2.43 to 2.92 Å away), and lies 0.9 Å off the site, and 2 Al atoms have moved 0.9 to 1.1 Å away from the defect's site.", "By these energies the crystal can't form from N₂ at 1000 K and 1 bar (−1.03 eV for N), so, of the growths that its competing phases allow, the one that needs the least of that gas is taken, whether or not it is the best. These energies put the crystal 45 meV per atom above its competing phases of other formulas, so it is taken as level with them, which narrows the chemical potentials' range or fixes them.", "At a charge of +1 the defect can capture an electron from the conduction-band bottom, which frees 3.27 eV. The atoms then move, by 1.7 amu^½ Å in mass-weighted distance, and give 0.74 eV to phonons, so the emission peaks at 2.54 eV. Of that relaxation, 0.22 eV is the correction for the cell's size, mostly for the ions' polarisation beyond it. The motion and its forces are only those within the cell. By the forces that set off that motion, the phonons' mean energy is 62 meV, and so the Huang–Rhys factor is 12. That makes the band 0.50 eV wide at half its height in the cold, and 0.55 eV at 300 K. The two states' parabolas cross 2.2 eV up, which is the classical barrier to capture without light. Any error in HSE06's gap passes into these energies. Stiff modes rule the phonons' mean energy, so the Huang–Rhys factor is a lower bound. In our tests of an earlier version of this method in GaN, emission peaks were 0.15 to 0.9 eV too low, or 4 to 26% of its gap.", "The spin isn't settled, since in the first supercell, with no unpaired electrons the charge of +2 lies only about 0.12 eV higher than with two. That near the valence-band top, and at so high a charge, (+6/+2) may not lie in the gap at all, given the error of the correction for the cell's size. At a charge of +6 the correction for the cell's size is 7.8 eV. It takes the charge as a point, and hasn't been tested here at so high a charge, so what rests on that state is less sure than usual.", "With the Fermi level at the valence-band top, the formation energy is 15.31 eV at a charge of −2. By these runs that charge is never stable, and in a larger cell the defect may not keep it.", "The size correction reaches 7.8 eV in the first supercell, so the energy at a charge of +6, +5, +4 and +3 is less sure. The level (+6/+2) lies inside r²SCAN's own valence band, and would leave the gap if it moved with that edge to HSE06's. The level (+2/+1) lies inside r²SCAN's own valence band, and would leave the gap if it moved with that edge to HSE06's. HSE06 often makes so wide a gap too narrow, by a few tenths of an eV or, in the widest, by over 2 eV, so levels may lie further from one edge or both than is given, and one just inside the true gap may be missed. The edges' error also passes into the formation energies of charged states, and of those with a shallow or localised carrier.", "The chemical potentials rest on energies at 0 K in r²SCAN, by our DFT code, of the elements, the host and any competing phases, each relaxed within its symmetry and searched for lower magnetic states in small cells. Those phases were picked from lists of known and predicted crystals by earlier calculations and learned potentials' estimates, so one may have been missed. Unmeasured cells that seem to be only the host with a little of the guest weren't counted."], "on HSE06": ["Our DFT code then relaxed the perfect cell and eleven of the defect's structures in HSE06, on the same lattice. The perfect cell's atoms moved by up to 0.01 Å, which gained 0.01 eV, and the defect's structures were given the same moves beforehand. The valence-band top and the gap of 4.54 eV are HSE06's by our DFT code for the crystal's own cell, whose atoms were relaxed likewise, but on a k-mesh and with its symmetry kept. That widened the gap by 0.01 eV.", "At each structure's end our DFT code searched for a lower electronic state, with the net spin free. The atoms were held in that search, so it can miss a state that is lower only once they have moved. For the states that count it found none more than 0.03 eV lower.", "Last, this hybrid relaxed the defect straight from each supplied structure. At +2 that gave no clearly lower state that is counted.", "With r²SCAN, VASP also relaxed the states that are stable or nearly so in a larger supercell, of 128 atoms whose images lie 12.0 Å apart, and corrected them likewise. That changed their energies by +1.02 eV at +6, +0.50 eV at +5, +0.67 eV at +4, +0.07 eV at +3, −0.09 eV at +2, −0.09 eV at +1 and +0.04 eV at 0. HSE06 wasn't run in that cell, and its energies at those charges are given the same changes. A still larger cell might move a level by up to as much again, either way. Any other charge takes the change of the nearest one that was repeated, or of that one's earlier structure where the larger cell chose another.", "As the Fermi level rises through the gap, the defect's charge goes from +6 to +3, then +2, then +1, then 0. (+6/+3) lies 0.10 eV above the valence-band top and 4.44 eV below the conduction-band bottom. It takes more than one electron at once (negative U), and there the charge +5 lies 0.35 eV higher and +4 lies 0.52 eV higher. (+3/+2) lies 0.13 eV above the valence-band top and 4.41 eV below the conduction-band bottom. (+2/+1) lies 0.37 eV above the valence-band top and 4.17 eV below the conduction-band bottom. (+1/0) lies 1.09 eV above the valence-band top and 3.45 eV below the conduction-band bottom. No negative state was found to be stable in the gap.", "Counting from the valence-band top, the study from r²SCAN's energies, in HSE06's gap of 4.53 eV on r²SCAN's structure, has (+6/+2) at 0.03 eV; (+2/+1) at 0.57 eV; (+1/0) at 1.26 eV.", "At a charge of 0, it has 4 Al at 2.29 to 2.36 Å, where N had 4 Al at 1.94 Å. At a charge of +1, with one unpaired electron and 47% of the atoms' spin on one As, it has 4 Al at 2.32 to 2.61 Å, where N had 4 Al at 1.94 Å, and one Al atom has moved 0.7 Å away from the defect's site. At a charge of +2, with two unpaired electrons and 46% of the atoms' spin on one As, it has 4 Al at 2.36 to 2.60 Å, where N had 4 Al at 1.94 Å, and one Al atom has moved 0.8 Å away from the defect's site. At a charge of +3, with one unpaired electron and 45% of the atoms' spin on one As, it has 1 N at 1.90 Å, where N had 4 Al at 1.94 Å (of which 4 Al are now 2.35 to 2.62 Å away), and lies 0.4 Å off the site, and 2 Al atoms have moved 0.7 to 0.9 Å off their sites.", "The defect's own relaxation in HSE06 gained 0.01 eV at +6, 0.02 eV at +5, 0.01 eV at +4, 0.02 eV at +3, 0.02 eV at +2, 0.01 eV at +1, 0.01 eV at 0 and 0.01 eV at −2.", "At a charge of +1 the defect can capture an electron from the conduction-band bottom, which frees 3.45 eV. The atoms then move, by 1.7 amu^½ Å in mass-weighted distance, and give 0.76 eV to phonons, so the emission peaks at 2.69 eV. Of that relaxation, 0.23 eV is the correction for the cell's size, mostly for the ions' polarisation beyond it. The motion and its forces are only those within the cell. By the forces that set off that motion, the phonons' mean energy is 63 meV, and so the Huang–Rhys factor is 12. That makes the band 0.51 eV wide at half its height in the cold, and 0.56 eV at 300 K. The two states' parabolas cross 2.4 eV up, which is the classical barrier to capture without light. Any error in HSE06's gap passes into these energies. Stiff modes rule the phonons' mean energy, so the Huang–Rhys factor is a lower bound. This hybrid's light, as it's calculated here, wasn't checked against measurement.", "That near the valence-band top, and at so high a charge, (+6/+3) and (+3/+2) may not lie in the gap at all, given the error of the correction for the cell's size. At a charge of +6 the correction for the cell's size is 6.5 eV. It takes the charge as a point, and hasn't been tested here at so high a charge, so what rests on that state is less sure than usual.", "HSE06 often makes so wide a gap too narrow, by a few tenths of an eV or, in the widest, by over 2 eV, so levels may lie further from one edge or both than is given, and one just inside the true gap may be missed."], "on DD-RSH-CAM": ["Our DFT code then relaxed the perfect cell and eleven of the defect's structures in DD-RSH-CAM, on the same lattice. The perfect cell's atoms moved by up to 0.01 Å, which gained 0.01 eV, and the defect's structures were given the same moves beforehand. The valence-band top and the gap of 5.22 eV are DD-RSH-CAM's by our DFT code for the crystal's own cell, whose atoms were relaxed likewise, but on a k-mesh and with its symmetry kept. That widened the gap by 0.01 eV. DD-RSH-CAM's share of exact exchange falls from 100% at short range to 22% at long range, which is the inverse of the crystal's electronic permittivity, and is half way between at 0.3 Å.", "At each structure's end our DFT code searched for a lower electronic state, with the net spin free. The atoms were held in that search, so it can miss a state that is lower only once they have moved. For the states that count it found none more than 0.03 eV lower.", "Last, this hybrid relaxed the defect straight from each supplied structure. At +2 that gave no clearly lower state that is counted.", "With r²SCAN, VASP also relaxed the states that are stable or nearly so in a larger supercell, of 128 atoms whose images lie 12.0 Å apart, and corrected them likewise. That changed their energies by +1.02 eV at +6, +0.50 eV at +5, +0.67 eV at +4, +0.07 eV at +3, −0.09 eV at +2, −0.09 eV at +1 and +0.04 eV at 0. DD-RSH-CAM wasn't run in that cell, and its energies at those charges are given the same changes. A still larger cell might move a level by up to as much again, either way. Any other charge takes the change of the nearest one that was repeated, or of that one's earlier structure where the larger cell chose another.", "As the Fermi level rises through the gap, the defect's charge goes from +6 to +3, then +2, then +1, then 0. (+6/+3) lies 0.66 eV above the valence-band top and 4.56 eV below the conduction-band bottom. It takes more than one electron at once (negative U), and there the charge +5 lies 0.53 eV higher and +4 lies 0.55 eV higher. (+3/+2) lies 0.69 eV above the valence-band top and 4.52 eV below the conduction-band bottom. (+2/+1) lies 0.83 eV above the valence-band top and 4.38 eV below the conduction-band bottom. (+1/0) lies 1.58 eV above the valence-band top and 3.63 eV below the conduction-band bottom. No negative state was found to be stable in the gap.", "Counting from the valence-band top, the study from r²SCAN's energies, in HSE06's gap of 4.5 eV, has (+6/+2) at 0.03 eV; (+2/+1) at 0.57 eV; (+1/0) at 1.26 eV. That puts (+6/+2) 4.50 eV, (+2/+1) 3.96 eV and (+1/0) 3.27 eV below HSE06's conduction-band bottom.", "At a charge of 0, it has 4 Al at 2.29 to 2.37 Å, where N had 4 Al at 1.94 Å. At a charge of +1, with one unpaired electron and 48% of the atoms' spin on one As, it has 4 Al at 2.32 to 2.63 Å, where N had 4 Al at 1.94 Å, and one Al atom has moved 0.7 Å away from the defect's site. At a charge of +2, with two unpaired electrons and 48% of the atoms' spin on one As, it has 4 Al at 2.36 to 2.63 Å, where N had 4 Al at 1.94 Å, and one Al atom has moved 0.8 Å away from the defect's site.", "At a charge of +4 it can rearrange, but the best such structure that was found misses being stable by 0.55 eV where it comes nearest: it has 2 N at 1.88 to 2.03 Å, where N had 4 Al at 1.94 Å (of which 4 Al are now 2.41 to 3.00 Å away), and lies 0.9 Å off the site, and 2 Al atoms have moved 0.9 to 1.1 Å away from the defect's site.", "The defect's own relaxation in DD-RSH-CAM gained 0.03 eV at +6, 0.03 eV at +5, 0.04 eV at +4, 0.03 eV at +3, 0.04 eV at +2, 0.02 eV at +1, 0.02 eV at 0 and 0.01 eV at −2.", "At a charge of +1 the defect can capture an electron from the conduction-band bottom, which frees 3.63 eV. The atoms then move, by 1.7 amu^½ Å in mass-weighted distance, and give 0.79 eV to phonons, so the emission peaks at 2.84 eV. Of that relaxation, 0.23 eV is the correction for the cell's size, mostly for the ions' polarisation beyond it. The motion and its forces are only those within the cell. By the forces that set off that motion, the phonons' mean energy is 63 meV, and so the Huang–Rhys factor is 12. That makes the band 0.53 eV wide at half its height in the cold, and 0.57 eV at 300 K. The two states' parabolas cross 2.6 eV up, which is the classical barrier to capture without light. Any error in DD-RSH-CAM's gap passes into these energies. Stiff modes rule the phonons' mean energy, so the Huang–Rhys factor is a lower bound. This hybrid's light, as it's calculated here, wasn't checked against measurement.", "At a charge of +6 the correction for the cell's size is 6.6 eV. It takes the charge as a point, and hasn't been tested here at so high a charge, so what rests on that state is less sure than usual.", "The charge +2 is stable by only 0.07 eV, which is within this method's error, so it may not be stable at all."]}, "run_times": ["HSE06 single point, with a search for lower states, in our DFT code, 2 runs (64 atoms): 89 to 104 s each on 8 vCPUs (AMD EPYC, Intel Xeon).", "HSE06 relaxation, with a search for lower states, in our DFT code, 12 runs (64 atoms): 68 to 791 s each on 8 vCPUs (AMD EPYC, Intel Xeon).", "HSE06 band edges of the host in our DFT code (16 atoms): 20 s on 16 vCPUs (AMD EPYC).", "HSE06 relaxation of the host's own cell in our DFT code (16 atoms): 82 s on 8 vCPUs (Intel Xeon).", "HSE06 band edges of the host in our DFT code (16 atoms): 69 s on 8 vCPUs (Intel Xeon).", "DD-RSH-CAM single point, with a search for lower states, in our DFT code, 2 runs (64 atoms): 67 to 201 s each on 8 vCPUs (AMD EPYC).", "DD-RSH-CAM relaxation, with a search for lower states, in our DFT code, 12 runs (64 atoms): 85 to 1,193 s each on 8 vCPUs (AMD EPYC, Intel Xeon).", "DD-RSH-CAM band edges of the host in our DFT code (16 atoms): 29 s on 16 vCPUs (AMD EPYC).", "DD-RSH-CAM relaxation of the host's own cell in our DFT code (16 atoms): 123 s on 8 vCPUs (Intel Xeon).", "DD-RSH-CAM band edges of the host in our DFT code (16 atoms): 55 s on 8 vCPUs (Intel Xeon).", "HSE06 single point of a reference in our DFT code, 2 runs (2 atoms): 8 to 65 s each on 8 vCPUs (AMD EPYC).", "r²SCAN single point, with a search for lower states, in our DFT code, 5 runs (64 atoms): 17 to 191 s each on 8 vCPUs (AMD EPYC, Intel Xeon).", "r²SCAN single point of a reference in our DFT code, 2 runs (2 atoms): 3 to 7 s each on 8 vCPUs (AMD EPYC).", "G₀W₀ of the host in our DFT code (16 atoms): 14 s on 16 vCPUs (AMD EPYC).", "G₀W₀ of a doped supercell in our DFT code (64 atoms): 146 s on 16 vCPUs (Intel Xeon)."]}